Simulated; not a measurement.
{"property": "hyperfine couplings of a paramagnetic defect, as ESR and ENDOR would see them", "host": "wurtzite AlN", "formula": "AlN", "defect": "B on a site of Al next to Hf on a site of Al", "symbol": "B_Al–Hf_Al", "charge": 0, "spin_S": "1/2", "method": "Every coupling is calculated by DFT, and not measured, in the plane-wave PAW program VASP 6.6.1 (a patched build), with the tensors as in Szász, Hornos, Marsman and Gali (Phys. Rev. B 88, 075202). Each is under its method's name: the screened hybrid HSE06; DD-PBE0, an unscreened hybrid with a share of 1/ε∞ = 0.236 of exact exchange (with ε∞ from r²SCAN in our DFT code); the meta-GGA r²SCAN; or the GGA PBEsol. With less exact exchange a trapped carrier tends to spread further. The cell has 160 sites, on r²SCAN's lattice from our DFT code, with the Γ point alone, a cutoff of 400 eV and the PAW files Al_GW, B, Hf_sv and N. The starting structure and the spin came from an earlier search over sites, shapes and spins, in r²SCAN and HSE06 in our DFT code. HSE06 relaxed it at that spin, aiming at forces under 0.05 eV/Å. Each method was then made self-consistent at that one structure and spin, from HSE06's orbitals. To show the one k-point's error, which is probably smaller in the hybrids, PBEsol was also run on a 2×2×2 Monkhorst–Pack mesh. The contact term includes VASP's perturbative term for the core's polarisation at B and N, which VASP finds with a GGA's potential in every method. It leaves out the frozen core's polarisation at Al and Hf. No quadrupole coupling is given for Hf, as the field gradient there depends too much on the PAW file or on spin–orbit coupling. The calculation is scalar-relativistic, with no spin–orbit coupling, and so has no g shift and no orbital term. It has no vibrations either. Nuclear spins, moments and abundances are from EasySpin's table, after Stone (IAEA INDC(NDS)-0658 and 0650).", "lab_check": "Couplings of a host's own d metal, or of a guest like it, with spin in its d shell are hardly checked, and may be as poor as those of other transition metals. For transition-metal guests' own nuclei, the method missed its check against 28 measured couplings: HSE06's median error in a coupling's size was 39%, with 8 within 30%. DD-PBE0's was 39%, r²SCAN's 51% and PBEsol's 48%. Even the 16 d³ and d⁵ ions of V to Fe, which have little orbital moment, were all too small in size in HSE06, by 30 to 57%. The 5 d⁷ and d⁸ ions of Co, Ni and Cu, whose orbital term is left out, were all too large, by 15 to 216%. For nuclei other than transition-metal guests' own, the method passed its check against 73 measured couplings of 45 centres: HSE06's median error in a coupling's size was 7%, with 65 within 30%. DD-PBE0's was 7%, r²SCAN's 10% and PBEsol's 19%. HSE06's median error in 16 measured quadrupole couplings' sizes was 8%, and 58 of 71 centres had the point group of their source's model. Signs weren't checked, and many of the measured values were read from abstracts or from others' tables. Another 8 measured centres have no finished calculation.", "known_error": "In tests in HSE06 on a few centres, the largest coupling of the atom with the most spin changed by up to 7% in a cell twice as large (5 centres, in SiC, AlN, Si₃N₄ and HfO₂), by up to 3% with a higher cutoff and finer grids (9 centres), and by under 1% when relaxed further (10). In the first two of those tests, weaker couplings changed by up to 11% and 6%. All of those were at the Γ point. For five more centres in smaller cells of InGaZnO₄, In₂O₃ and ZnO, three of them at a mean-value point, the higher cutoff and finer grids changed none by over 4%. In narrower gaps the spin reaches further, and the errors are larger: for Se⁺ in Si, in PBEsol, 512 sites on a mesh changed the nearest Si's coupling by about 20%, and a weaker one by over a factor of two. Each PAW file was tested on a few small radicals or free ions, against all-electron X2C in PySCF in the same functional, with the coupling's operator by our own code. Each isotope below has VASP's error in a for the worst test with s-like spin, and for the worst with pure p or d spin, whose a comes from polarisation alone, where there was such a test. Those errors are percentages of the all-electron HSE06 value, and a positive one lies on the side away from zero. With p or d spin, much of r²SCAN's and PBEsol's difference from HSE06 in a is this error in the core's treatment, so b and the atoms' spins compare the functionals more fairly. The field gradients weren't tested in that way. Quadrupole couplings of B, Zn, Ga, Ge and In may be somewhat off. Searching 61 defects again, with three times the random moves, found a lower state at 7 of their 183 stable charges (4%).", "definitions": "Couplings are for H = S·A·I, with the state's whole spin S, and include the sign of the isotope's magnetic moment. The isotropic part a is the contact term. The axial part b is half of the dipolar principal value of largest size, so an axial tensor has a + 2b along its axis and a − b across it. At g = 2, 28.0 MHz splits a line by 1 mT. Vzz is the electric field gradient's principal value of largest size, and η is |Vxx − Vyy|/|Vzz|. In the methods other than HSE06, b and Vzz are from the principal values whose axes lie nearest to HSE06's. An atom's spin is the net spin, in electrons, of all the space that is nearer to it than to any other atom, so a vacancy's is shared among its neighbours. The parts by angular momentum are those within its PAW sphere, which misses much of a diffuse orbital and can take in some of a neighbour's. Places are in Å from the defect's middle. They and the axes are in the Cartesian frame of the primitive cell below. A small v is a vacancy.", "notes": ["Spin lies in the d shell of Hf. Except in high-spin d⁵ and octahedral d³, the missing orbital term can change its couplings by up to a factor of three, or even their sign.", "The quadrupole coupling of Al may be somewhat too small, through its PAW file."], "structure_in_HSE06": {"in_words": "One B lies on a 4-fold site of Al, with 4 N at 1.58 to 1.71 Å. One Hf lies on a 4-fold site of Al, with 5 N at 2.06 to 2.82 Å. Those two atoms are 3.16 Å apart.", "atoms_as_element_x_y_z_spin": ["B 0.77 -1.37 0.11 0.03", "Hf -0.77 1.37 -0.11 0.40", "N 0.85 0.10 -0.45 0.06", "N 2.11 -2.16 -0.43 0.00", "N 0.72 -1.33 1.77 0.00", "N -0.67 -2.11 -0.45 0.00", "N -2.53 0.42 -0.60 0.03", "N -0.90 3.39 -0.54 0.05", "N -0.82 1.40 2.00 0.02"]}, "spin_on_all_atoms_by_element": {"HSE06": {"Al": 0.27, "B": 0.03, "Hf": 0.4, "N": 0.29}, "DD-PBE0": {"Al": 0.28, "B": 0.03, "Hf": 0.4, "N": 0.3}, "r²SCAN": {"Al": 0.27, "B": 0.03, "Hf": 0.39, "N": 0.31}, "PBEsol": {"Al": 0.31, "B": 0.03, "Hf": 0.34, "N": 0.32}, "PBEsol on the mesh": {"Al": 0.3, "B": 0.03, "Hf": 0.36, "N": 0.31}}, "isotopes": {"¹⁷⁷Hf": {"I": "7/2", "γ/2π_MHz/T": 1.728, "Q_barn": 3.37, "natural_abundance_percent": 18.6, "tests_on_radicals": {"with pure d spin": "none", "with s-like spin": {"all_electron_a_in_HSE06_MHz": 511, "VASP's_error_percent": {"HSE06": 10, "r²SCAN": 10, "PBEsol": 12}}, "VASP's_error_in_b_in_HSE06_percent": -7}}, "¹¹B": {"I": "3/2", "γ/2π_MHz/T": 13.663, "Q_barn": 0.04059, "natural_abundance_percent": 80.1, "tests_on_radicals": {"with s-like spin": {"all_electron_a_in_HSE06_MHz": 375, "VASP's_error_percent": {"HSE06": 1, "r²SCAN": 2, "PBEsol": 4}}, "with pure p spin": {"all_electron_a_in_HSE06_MHz": -22.0, "VASP's_error_percent": {"HSE06": 99, "r²SCAN": -81, "PBEsol": 5}}, "VASP's_error_in_b_in_HSE06_percent": 2}}, "²⁷Al": {"I": "5/2", "γ/2π_MHz/T": 11.103, "Q_barn": 0.1466, "natural_abundance_percent": 100.0, "tests_on_radicals": {"with s-like spin": {"all_electron_a_in_HSE06_MHz": 640, "VASP's_error_percent": {"HSE06": -1, "r²SCAN": -5, "PBEsol": 0}}, "with pure p spin": {"all_electron_a_in_HSE06_MHz": -118, "VASP's_error_percent": {"HSE06": 4, "r²SCAN": 11, "PBEsol": -4}}, "VASP's_error_in_b_in_HSE06_percent": 0}}, "¹⁴N": {"I": "1", "γ/2π_MHz/T": 3.078, "Q_barn": 0.02044, "natural_abundance_percent": 99.632, "tests_on_radicals": {"with s-like spin": {"all_electron_a_in_HSE06_MHz": 127, "VASP's_error_percent": {"HSE06": 2, "r²SCAN": 13, "PBEsol": 5}}, "with pure p spin": {"all_electron_a_in_HSE06_MHz": 26.2, "VASP's_error_percent": {"HSE06": 6, "r²SCAN": 67, "PBEsol": 22}}, "VASP's_error_in_b_in_HSE06_percent": 3}}}, "about_the_shells": "No symmetry was imposed on the runs. The approximate point group has those of the crystal's operations that keep the nearby atoms within 0.07 Å (0.2 Å in a flexible network, if its bonds match), and the main spins and their couplings within 15%, in HSE06 or on a mesh if one was run. Spins and tensors are averaged over it, since the supercell and its k-point often have less symmetry than the defect. Where they split like nuclei by more than that, the group found is too low. A shell is the nuclei of one element that lie about as far from the defect's middle and whose principal values match within about 5% of the largest, by symmetry or by chance. Its values are their mean, and its place, neighbours and axis are those of one of them. Only the defect's own atoms, those with the most spin and the most strongly coupled are given, and none that lies nearly as close to the defect's image in the next cell. The values are for one frozen structure, whose spin can be gathered on fewer atoms than ESR finds. A real centre that hops or tunnels between like distortions shows their average, and one on another of the host's sites may differ.", "approximate_point_group": "C1", "shells": [{"nucleus": "¹⁷⁷Hf", "count": 1, "role": "the defect's own and the one with the most spin in HSE06", "place_Å": "-0.77 1.37 -0.11", "neighbours": "5 N at 2.06 to 2.82 Å", "spin_on_each_atom": {"HSE06": 0.402, "DD-PBE0": 0.398, "r²SCAN": 0.387, "PBEsol": 0.34, "PBEsol on the mesh": 0.363}, "spin_in_its_sphere_in_HSE06": {"s": 0.004, "p": 0.006, "d": 0.305}, "axial_b_MHz": {"HSE06": 11.3, "DD-PBE0": 11.6, "r²SCAN": 9.41, "PBEsol": 10.8, "PBEsol on the mesh": 11.4}, "principal_values_in_HSE06_MHz": [80.1, 47.0, 45.3], "axis_of_b_in_HSE06": "0.72 0.45 -0.53"}, {"nucleus": "¹¹B", "count": 1, "role": "the defect's own", "place_Å": "0.77 -1.37 0.11", "from_the_nearest_atom_with_the_most_spin_Å": 3.16, "neighbours": "4 N at 1.58 to 1.71 Å", "spin_on_each_atom": {"HSE06": 0.03, "DD-PBE0": 0.031, "r²SCAN": 0.034, "PBEsol": 0.029, "PBEsol on the mesh": 0.03}, "spin_in_its_sphere_in_HSE06": {"s": 0.011, "p": 0.018}, "isotropic_a_MHz": {"HSE06": 54.5, "DD-PBE0": 54.7, "r²SCAN": 61.9, "PBEsol": 57.7, "PBEsol on the mesh": 52.2}, "core's_part_of_a_in_HSE06_MHz": -1.91, "axial_b_MHz": {"HSE06": 2.86, "DD-PBE0": 2.87, "r²SCAN": 3.03, "PBEsol": 2.44, "PBEsol on the mesh": 2.72}, "principal_values_in_HSE06_MHz": [60.2, 51.7, 51.6], "axis_of_b_in_HSE06": "-0.04 0.95 -0.31", "quadrupole_coupling_eQVzz/h_MHz": {"HSE06": -0.61, "DD-PBE0": -0.61, "r²SCAN": -0.61, "PBEsol": -0.52, "PBEsol on the mesh": -0.57}, "η_in_HSE06": 0.88}, {"nucleus": "²⁷Al", "count": 1, "place_Å": "-2.46 4.16 0.08", "from_the_nearest_atom_with_the_most_spin_Å": 3.26, "neighbours": "4 N at 1.85 to 1.90 Å", "spin_on_each_atom": {"HSE06": 0.013, "DD-PBE0": 0.013, "r²SCAN": 0.013, "PBEsol": 0.014, "PBEsol on the mesh": 0.013}, "spin_in_its_sphere_in_HSE06": {"s": 0.005, "p": 0.005, "d": 0.001}, "isotropic_a_MHz": {"HSE06": 48.4, "DD-PBE0": 48.8, "r²SCAN": 49.9, "PBEsol": 54.3, "PBEsol on the mesh": 46.3}, "axial_b_MHz": {"HSE06": 2.41, "DD-PBE0": 2.42, "r²SCAN": 2.39, "PBEsol": 2.11, "PBEsol on the mesh": 2.4}, "principal_values_in_HSE06_MHz": [53.3, 46.1, 45.9], "axis_of_b_in_HSE06": "0.79 -0.54 -0.29", "quadrupole_coupling_eQVzz/h_MHz": {"HSE06": 2.48, "DD-PBE0": 2.48, "r²SCAN": 2.42, "PBEsol": 2.32, "PBEsol on the mesh": 2.36}, "η_in_HSE06": 0.31}, {"nucleus": "²⁷Al", "count": 1, "place_Å": "3.81 4.08 0.07", "from_the_nearest_atom_with_the_most_spin_Å": 5.33, "neighbours": "4 N at 1.89 to 1.90 Å", "spin_on_each_atom": {"HSE06": 0.011, "DD-PBE0": 0.011, "r²SCAN": 0.011, "PBEsol": 0.013, "PBEsol on the mesh": 0.011}, "spin_in_its_sphere_in_HSE06": {"s": 0.004, "p": 0.004}, "isotropic_a_MHz": {"PBEsol": 48.9, "PBEsol on the mesh": 37.5}, "axial_b_MHz": {"HSE06": 1.69, "DD-PBE0": 1.72, "r²SCAN": 1.74, "PBEsol": 1.59, "PBEsol on the mesh": 1.75}, "principal_values_in_HSE06_MHz": [41.5, 36.5, 36.4], "axis_of_b_in_HSE06": "0.83 0.40 0.38", "quadrupole_coupling_eQVzz/h_MHz": {"HSE06": 1.46, "DD-PBE0": 1.46, "r²SCAN": 1.44, "PBEsol": 1.37, "PBEsol on the mesh": 1.38}, "η_in_HSE06": 0.42}, {"nucleus": "²⁷Al", "count": 1, "place_Å": "-2.47 0.46 -2.48", "from_the_nearest_atom_with_the_most_spin_Å": 3.06, "neighbours": "4 N at 1.87 to 1.89 Å", "spin_on_each_atom": {"HSE06": 0.013, "DD-PBE0": 0.013, "r²SCAN": 0.013, "PBEsol": 0.015, "PBEsol on the mesh": 0.015}, "spin_in_its_sphere_in_HSE06": {"s": 0.004, "d": 0.004}, "isotropic_a_MHz": {"HSE06": 35.4, "DD-PBE0": 35.7, "r²SCAN": 36.7, "PBEsol": 45.1, "PBEsol on the mesh": 39.5}, "axial_b_MHz": {"HSE06": -0.33, "DD-PBE0": -0.33, "r²SCAN": -0.38, "PBEsol": -0.33, "PBEsol on the mesh": -0.33}, "principal_values_in_HSE06_MHz": [36.0, 35.4, 34.7], "quadrupole_coupling_eQVzz/h_MHz": {"HSE06": 3.67, "DD-PBE0": 3.68, "r²SCAN": 3.63, "PBEsol": 3.71, "PBEsol on the mesh": 3.61}, "η_in_HSE06": 0.79}, {"nucleus": "¹⁴N", "count": 1, "place_Å": "2.26 3.17 -0.50", "from_the_nearest_atom_with_the_most_spin_Å": 3.54, "neighbours": "4 Al at 1.89 to 1.92 Å", "spin_on_each_atom": {"HSE06": 0.049, "DD-PBE0": 0.05, "r²SCAN": 0.05, "PBEsol": 0.047, "PBEsol on the mesh": 0.047}, "spin_in_its_sphere_in_HSE06": {"s": 0.007, "p": 0.015}, "isotropic_a_MHz": {"HSE06": 22.0, "DD-PBE0": 22.3, "r²SCAN": 23.2, "PBEsol": 25.6, "PBEsol on the mesh": 20.9}, "core's_part_of_a_in_HSE06_MHz": -0.69, "axial_b_MHz": {"HSE06": 1.22, "DD-PBE0": 1.24, "r²SCAN": 1.33, "PBEsol": 1.07, "PBEsol on the mesh": 1.17}, "principal_values_in_HSE06_MHz": [24.4, 20.8, 20.7], "axis_of_b_in_HSE06": "0.77 0.62 0.17", "quadrupole_coupling_eQVzz/h_MHz": {"HSE06": 0.33, "DD-PBE0": 0.33, "r²SCAN": 0.34, "PBEsol": 0.34, "PBEsol on the mesh": 0.33}, "η_in_HSE06": 0.5}, {"nucleus": "¹⁴N", "count": 1, "place_Å": "0.85 0.10 -0.45", "from_the_nearest_atom_with_the_most_spin_Å": 2.09, "neighbours": "1 B at 1.58 Å, 2 Al at 1.94 to 1.95 Å and 1 Hf at 2.09 Å", "spin_on_each_atom": {"HSE06": 0.061, "DD-PBE0": 0.061, "r²SCAN": 0.063, "PBEsol": 0.058, "PBEsol on the mesh": 0.059}, "spin_in_its_sphere_in_HSE06": {"s": 0.006, "p": 0.012}, "isotropic_a_MHz": {"HSE06": 18.2, "DD-PBE0": 18.4, "r²SCAN": 22.9, "PBEsol": 20.1, "PBEsol on the mesh": 16.5}, "core's_part_of_a_in_HSE06_MHz": -0.6, "axial_b_MHz": {"HSE06": 1.77, "DD-PBE0": 1.77, "r²SCAN": 1.77, "PBEsol": 1.65, "PBEsol on the mesh": 1.65}, "principal_values_in_HSE06_MHz": [21.7, 16.6, 16.2], "axis_of_b_in_HSE06": "0.32 0.74 -0.59", "quadrupole_coupling_eQVzz/h_MHz": {"HSE06": -1.61, "DD-PBE0": -1.61, "r²SCAN": -1.59, "PBEsol": -1.53, "PBEsol on the mesh": -1.54}, "η_in_HSE06": 0.37}, {"nucleus": "²⁷Al", "count": 1, "place_Å": "0.75 0.46 -2.37", "from_the_nearest_atom_with_the_most_spin_Å": 2.87, "neighbours": "4 N at 1.88 to 1.95 Å", "spin_on_each_atom": {"HSE06": 0.096, "DD-PBE0": 0.097, "r²SCAN": 0.097, "PBEsol": 0.09, "PBEsol on the mesh": 0.095}, "spin_in_its_sphere_in_HSE06": {"s": 0.001, "p": 0.01, "d": 0.01}, "isotropic_a_MHz": {"HSE06": 4.13, "DD-PBE0": 4.7, "r²SCAN": 5.58, "PBEsol": 12.0, "PBEsol on the mesh": 9.67}, "axial_b_MHz": {"HSE06": 5.43, "DD-PBE0": 5.48, "r²SCAN": 5.62, "PBEsol": 5.28, "PBEsol on the mesh": 5.58}, "principal_values_in_HSE06_MHz": [15.0, -1.57, -1.04], "axis_of_b_in_HSE06": "-0.17 0.86 0.48", "quadrupole_coupling_eQVzz/h_MHz": {"HSE06": 3.84, "DD-PBE0": 3.85, "r²SCAN": 3.83, "PBEsol": 3.93, "PBEsol on the mesh": 3.91}, "η_in_HSE06": 0.99}], "agreement_between_methods": {"about": "Each is against HSE06. The overlap is 1 − Σ|s − s′|/Σ(|s| + |s′|) over all atoms, and is 1 where their spins are the same. The counts and the mean are over the shells above that have a principal value of 5 MHz or more in HSE06, and the mean is of the changes' sizes, in the principal value whose axis lies nearest to that of HSE06's largest. DD-PBE0 has nearly HSE06's share of exact exchange in this host, so their agreement is little test.", "DD-PBE0": {"overlap_of_the_atoms'_spins": 1.0, "shells_with_the_same_sign_of_a": "8 of 8", "same_strongest_shell": true, "mean_change_in_the_largest_principal_value_percent": 2}, "r²SCAN": {"overlap_of_the_atoms'_spins": 0.97, "shells_with_the_same_sign_of_a": "8 of 8", "same_strongest_shell": true, "mean_change_in_the_largest_principal_value_percent": 8}, "PBEsol": {"overlap_of_the_atoms'_spins": 0.92, "shells_with_the_same_sign_of_a": "8 of 8", "same_strongest_shell": true, "mean_change_in_the_largest_principal_value_percent": 18}}, "host_crystal": {"space_group": "P6_3mc", "primitive_cell_Å": ["3.1071 0.0000 0.0000", "-1.5536 2.6908 0.0000", "0.0000 0.0000 4.9789"], "supercell_matrix": [[-4, 0, 0], [1, -2, 2], [2, 5, 0]], "nearest_image_Å": 12.4}, "run_times": ["a rough start in PBEsol or PBEsol+U, an HSE06 relaxation, and the couplings in HSE06 and then in the three other methods, and in PBEsol on a mesh, in VASP (160 atoms): 3,476 s on 16 vCPUs (AMD EPYC)."]}